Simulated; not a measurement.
{"formula": "MgMoO4·H2O", "space_group": "P-1", "property": "refractive index and optical absorption", "method": {"name": "r²SCAN by independent particles, moved to HSE06's gap, without excitons, local fields, phonons or spin–orbit coupling", "program": "dft", "known_error": "In our tests on 54 crystals with direct gaps over 1.2 eV, it missed the refractive index measured below the gap by 3% on average, while Abbe numbers were about a quarter too high, and absorption near the edge was often only half the measured."}, "notes": ["The onsets share the error of HSE06's gap. In our tests on 35 oxides of early transition metals to which it gave over 4 eV, HSE06's gap was always wider than the measured one, mostly an edge of absorption, by 1.0 eV on average.", "Coordinates of k are in the reciprocal axes of the conventional cell.", "The remaining notes are on the crystal's structure and ground state.", "In a wide-gap oxide of Ti, V, Nb, Ta, Mo or W, the gap in r²SCAN is typically 0 to 15% below the measured edge of absorption, by our tests."], "values": {"refractive_index_at_long_wavelengths": 1.81, "electronic_permittivity": 3.28, "refractive_index_at_589_nm": 1.85, "refractive_index_at_589_nm_by_polarisation": {"at 38° from c": 1.83, "at 37° from b": 1.85, "at 57° from b": 1.86}, "birefringence_at_long_wavelengths": 0.034, "birefringence_at_589_nm": 0.037, "abbe_number": 33, "onset_of_direct_absorption_at_1_per_μm_eV": 5.81, "onset_above_band_gap_eV": 0.12, "onset_of_direct_absorption_at_10_per_μm_eV": 5.9, "direct_absorption_at_589_nm_per_μm": 0, "efficiency_of_an_ideal_solar_cell_0.5_μm_thick_by_direct_absorption_percent": 0.0}, "structure": {"cell": {"a": 5.656, "b": 5.832, "c": 6.889, "alpha": 100.8, "beta": 95.12, "gamma": 106.34}, "sites": [["Mg", "2i", 0.1405, 0.2092, 0.1937], ["Mo", "2i", 0.2449, 0.3787, 0.7489], ["O", "2i", 0.1202, 0.1386, 0.8758], ["O", "2i", 0.1428, 0.2687, 0.4944], ["O", "2i", 0.1425, 0.6342, 0.8303], ["O", "2i", 0.4085, 0.0295, 0.2173], ["O", "2i", 0.4243, 0.5292, 0.2066], ["H", "2i", 0.3691, 0.8525, 0.1895], ["H", "2i", 0.424, 0.9057, 0.8126]], "relaxed_in": "r²SCAN", "starting_structure": "a measured one from the Crystallography Open Database"}, "ground_state": {"method": "r²SCAN", "program": "dft", "energy_above_hull_meV_per_atom": 0, "magnetic_order": "none"}, "notes_on_the_results": {"notes": ["Every transition is moved up by 1.12 eV, which makes the least direct gap 5.80 eV, as in HSE06. The band gap in HSE06 is 5.70 eV, and without phonons nothing is absorbed between the two.", "The transition across r²SCAN's least direct gap, at a point near k = (0.39, −0.31, 0.17), is weak: its Kane energy 2|p|²/m is 0.03 eV, as a mean over polarisations. The first transition at that point whose mean Kane energy is 1 eV or more lies 0.50 eV higher. But absorption is strong just above that gap, so the transition across the least direct gap doesn't describe the edge.", "The polarisations' onsets lie close together: their spread, from where one reaches 1 per μm to where all do, is 0.05 eV.", "Up to 13 eV, the mean ε₂, smoothed, has peaks of 6.5 at 6.3 eV and 4.9 at 8.5 eV."]}, "run_times": {"this_property": ["HSE06 single point with band energies (18 atoms, 30 k-points, bands at 8 k-points): 16 s on 16 vCPUs (AMD EPYC).", "r²SCAN single point with independent-particle optics (18 atoms, 80 k-points, 59 empty bands): 4.5 min on 4 vCPUs (AMD EPYC).", "r²SCAN single point with independent-particle optics (18 atoms, 80 k-points, 1 k-point for the optics, 42 empty bands): 6 s on 16 vCPUs (AMD EPYC).", "Together these used 24 vCPU-minutes."]}}